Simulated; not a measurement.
{"formula": "ScNiPdIn", "space_group": "F-43m", "property": "optical response and colour of a metal", "method": {"name": "r²SCAN", "program": "dft", "known_error": "In our tests on 21 metals, its reflectance near 633 nm missed the measured one by 4 percentage points in the median, but by 19 to 28 in copper, TiN and AuAl₂, and in an earlier test by 38 in VN."}, "notes": ["The spectrum is that of independent particles, without local fields or spin–orbit coupling. The free electrons' damping isn't calculated, but taken as 0.1 eV. The transitions between bands are smeared by 0.1 eV, and their lifetimes, which would smooth peaks and dips, are left out.", "A reflectance is a flat surface's at normal incidence, and the colour is that of its mirror reflection in daylight. They and ε are means over polarisations. The film is free-standing and has that mean ε, and the sunlight is AM1.5G. The sphere is far smaller than the wavelength, and a value for a range is a mean over photon energy.", "The lowest plasmon is taken as the first energy at which ε₁ rises through zero with an ε₂ under 2, or under 5 if that zero is sharp. The strongest peak of energy loss can lie far higher."], "values": {"unscreened_plasma_energy_of_free_electrons_eV": 5.57, "lowest_plasmon_eV": 5.15, "interband_onset_eV": null, "reflectance_percent": {"450 nm": 40, "550 nm": 47, "633 nm": 50, "650 nm": 52}, "permittivity_at_633_nm": {"ε1": -3.0, "ε2": 11}, "interband_ε2": {"0.5 eV": 32, "0.75 eV": 27, "1 eV": 21, "1.25 eV": 28, "1.5 eV": 13, "2 eV": 10, "3 eV": 9.4, "5 eV": 4.7}, "plasmonic_quality_−ε1/ε2_at_633_nm": 0.29, "colour_CIELAB": {"L*": 74, "a*": 0, "b*": 7, "C*": 7}, "sunlight_absorbed_by_an_opaque_piece_percent": 41, "daylight_through_a_10_nm_film_percent": 38, "absorption_of_a_small_sphere_in_water_um2_per_um3": {"400 to 700 nm": 23, "700 to 1350 nm": 6.5}, "mean_interband_ε2_from_800_to_2500_nm": 24}, "structure": {"cell": {"a": 6.392}, "sites": [["Sc", "4a", 0, 0, 0], ["Ni", "4c", 0.25, 0.25, 0.25], ["Pd", "4d", 0.75, 0.75, 0.75], ["In", "4b", 0.5, 0.5, 0.5]], "relaxed_in": "r²SCAN", "starting_structure": "a calculated one from the Open Quantum Materials Database"}, "ground_state": {"method": "r²SCAN", "program": "dft", "energy_above_hull_meV_per_atom": 33, "magnetic_order": "none"}, "notes_on_the_results": {"notes": ["The mean ε₁ first rises through zero at 2.50 eV, but with an ε₂ of 9.7 that is too damped to count as a plasmon. The lowest zero that is sharp, or has little loss, is the plasmon at 5.15 eV.", "Up to 8 eV, the mean ε₂ of the transitions between bands has local peaks of 15 at 4.1 eV and 12 at 5.7 eV. It is already over 1 at 0.3 eV, the lowest energy that is looked at, so no onset is given. A clear window, in which it stays under 1 just above the plasmon, is looked for only where the plasmon lies under 5 eV.", "Between 0.5 and 5 eV, a small sphere of it in water absorbs with its most prominent peak at 4.95 eV, where its cross-section for each volume is 99 μm² per μm³ and ε is −2.1 + 4.9i. The sphere's plasmon needs ε₁ near −3.5 and a small ε₂."]}, "run_times": {"this_property": ["r²SCAN single point with independent-particle optics (4 atoms, 1,024 k-points, 67 bands, k·p interpolation between the k-points): 21 s on 4 vCPUs (AMD EPYC)."]}}